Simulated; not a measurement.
{"formula": "Ge5Te4Se", "space_group": "I4/mmm", "property": "surface energy and work function", "of": {"face": "(1 1 10)", "termination": "Ge5Te4Se, with Ge5Te4Se at 2.08 Å beneath it as cut"}, "method": {"name": "r²SCAN+rVV10 on a slab", "program": "dft", "known_error": "In our r²SCAN tests, work functions were 0.2 eV too low on average and up to 0.7 (37 faces of 16 crystals), and five elements' mean surface energies within 21% of measurement; compounds' are untested."}, "notes": ["The surface stress is rough: in our test on one face of a metal, it went from 0.8 to 1.9 N/m with the mesh and the thickness.", "The cut breaks 13.1 Ge–Te (2.92 to 3.03 Å) and 3.3 Ge–Se (2.80 to 2.94 Å) bonds per nm², for the two new faces together.", "The slab is bare and stoichiometric. A learned potential (PET-OMat) chose its cut and starting positions, from which r²SCAN+rVV10 relaxed it, with its middle held. A reconstruction may have been missed, and no other thickness was tried.", "The values leave out spin–orbit coupling."], "caution": "Some of these results are doubtful; see the notes after them.", "structure": {"cell": {"a": 4.158, "c": 29.33}, "sites": [["Ge", "2a", 0, 0, 0], ["Ge", "4e", 0, 0, 0.2013], ["Ge", "4e", 0, 0, 0.4046], ["Te", "4e", 0, 0, 0.0994], ["Te", "4e", 0, 0, 0.3012], ["Se", "2b", 0, 0, 0.5]], "relaxed_in": "r²SCAN+rVV10", "starting_structure": "a calculated one from the Materials Project", "slab": {"atoms": 50, "thickness_A": 10.4, "surface_cell": {"a": 5.88, "b": 20.77, "gamma": 90.0}}}, "values": {"surface_energy_J_per_m2": null, "work_function_eV": 4.55, "tensile_surface_stress_averaged_over_directions_N_per_m": 0.8, "outer_atoms_move_out_from_slab_middle_A": {"Ge": {"least": -0.26, "greatest": -0.15}, "Te": 0.02, "Se": -0.22}}, "ground_state": {"method": "r²SCAN+rVV10", "program": "dft", "energy_above_hull_meV_per_atom": 70, "magnetic_order": "none"}, "notes_on_the_results": {"notes": ["Relaxed in a learned potential, the crystal would itself distort in this face's cell. That may have lowered the surface energy by up to 0.05 J/m², so it isn't given as a value. The slab's free planes may have distorted too, so its other values are less sure.", "Another cut of this face gives 0.51 J/m², as the mean of its two sides.", "Another cut of this face gives 0.47 J/m², as the mean of its two sides.", "The remaining notes are on the crystal's structure and ground state.", "In r²SCAN+rVV10, a gap as narrow as this crystal's is often half the real one, or less."]}, "run_times": {"this_property": ["The learned potential PET-OMat, first guess at the structure, which DFT may not use (10 atoms): 10 s on 4 vCPUs (AMD EPYC).", "The learned potential PET-OMat, screening and relaxations of candidate slabs, 4 runs (at most 128 atoms): from 40 s (1 face) to 5.2 min (14 faces) on 16 vCPUs (AMD EPYC), summing to 9.7 min.", "r²SCAN+rVV10 relaxation in a fixed cell, 7 runs (cell with vacuum): from 93 s (50 atoms, 14 k-points, 6 steps) to 6.9 min (100 atoms, 8 k-points, 5 steps) on 16 vCPUs, summing to 21 min.", "r²SCAN+rVV10 single point, 12 runs: from 36 s (10 atoms, 1,250 k-points) to 7.1 min (100 atoms, 15 k-points, cell with vacuum) on 16 vCPUs (AMD EPYC), summing to 29 min.", "r²SCAN+rVV10 single point with band energies, 6 runs (cell with vacuum): from 2.2 min (40 atoms, 39 k-points, bands at 14 k-points) to 9.5 min (100 atoms, 15 k-points, bands at 10 k-points) on 16 vCPUs (AMD EPYC), summing to 27 min.", "Together these used 23 vCPU-hours.", "These runs were for 7 cuts of its faces together."]}}